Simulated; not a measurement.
{"formula": "C5H12MnN2O9", "space_group": "P-1", "property": "effective masses", "method": {"name": "r²SCAN+U+rVV10 without spin–orbit coupling or phonons, as the bare bands' conductivity masses, averaged over each edge's carriers at 300 K", "program": "The DFT code and BoltzTraP2 26.3.1"}, "notes": ["A carrier's mass is the harmonic mean over directions.", "The distance to the next band is the least at one k-point, among the states within 0.1 eV of the edge.", "A density-of-states mass is that of one band with both spins which would hold as many carriers.", "The moments are held in their order, which a real crystal may have lost at 300 K. Another order, even of nearly the same energy, can halve or double a heavy mass.", "Values are capped at 50 mₑ. A heavier mass is only rough, and the interpolation's noise can make it far too light.", "These masses can depend strongly on the U, and with the same U two codes differed by a quarter in one of our tests. Real carriers in such a crystal may hop as small polarons, which are left out.", "Coordinates of k are in the reciprocal axes of the conventional cell.", "The remaining notes are on the crystal's structure and ground state.", "In our tests on oxides of divalent Mn or Ni, the gap in r²SCAN with a U was mostly too narrow, by up to 1.8 eV.", "r²SCAN+U+rVV10 can choose the wrong magnetic order, or give one to a crystal that really has none."], "caution": "Some of these results are doubtful; see the notes after them.", "values": {"electron_mass_mₑ": 8.3, "electron_masses_by_direction_mₑ": {"at 25° from the normal to the ac plane": 5.0, "at 9° from a": 8.0, "at 7° from the normal to the ab plane": 27}, "electron_density_of_states_mass_mₑ": 4.1, "effective_density_of_conduction_states_at_300_K_per_cm3": 2.1e+20, "conduction_bottom_at": "zone-boundary point k = (0, 0.5, 0)", "distance_to_the_next_conduction_band_of_its_spin_eV": 0.17, "distance_to_the_conduction_bottom_of_the_other_spin_eV": 0.05, "hole_mass_mₑ": 24, "hole_masses_by_direction_mₑ": {"along a": 8.9, "at 10° from [01−1]": "over 50", "at 30° from the normal to the ac plane": "over 50"}, "hole_density_of_states_mass_mₑ": 14, "effective_density_of_valence_states_at_300_K_per_cm3": 1.4e+21, "valence_top_at": "zone-boundary point k = (0.5, −0.5, 0.5)", "distance_to_the_next_valence_band_of_its_spin_eV": 0.02, "distance_to_the_valence_top_of_the_other_spin_eV": 0.02}, "structure": {"cell": {"a": 7.214, "b": 7.044, "c": 11.92, "alpha": 104.99, "beta": 92.92, "gamma": 112.78}, "sites": [["N", "2i", 0.2004, 0.2746, 0.6711], ["N", "2i", 0.2369, 0.3182, 0.5712], ["H", "2i", 0.0762, 0.7269, 0.8138], ["H", "2i", 0.1478, 0.6848, 0.9294], ["H", "2i", 0.2621, 0.8564, 0.4535], ["H", "2i", 0.2437, 0.4262, 0.9364], ["H", "2i", 0.3229, 0.2937, 0.729], ["H", "2i", 0.3453, 0.5861, 0.0615], ["H", "2i", 0.3502, 0.0991, 0.1281], ["H", "2i", 0.3297, 0.5198, 0.2403], ["H", "2i", 0.3258, 0.7714, 0.6172], ["H", "2i", 0.3752, 0.7514, 0.2344], ["H", "2i", 0.4523, 0.2645, 0.0556], ["H", "2i", 0.4363, 0.1096, 0.3475], ["Mn", "1a", 0, 0, 0], ["Mn", "1h", 0.5, 0.5, 0.5], ["C", "2i", -0.0013, 0.1999, 0.6765], ["C", "2i", 0.0557, 0.2719, 0.5091], ["C", "2i", 0.0569, 0.3081, 0.3914], ["C", "2i", 0.0795, 0.8651, 0.2215], ["C", "2i", 0.1006, 0.8046, 0.4276], ["O", "2i", 0.0496, 0.1517, 0.8602], ["O", "2i", 0.0475, 0.7231, 0.8934], ["O", "2i", 0.1096, 0.7423, 0.6717], ["O", "2i", 0.231, 0.3879, 0.3624], ["O", "2i", 0.2697, 0.9343, 0.223], ["O", "2i", 0.3181, 0.5796, 0.9785], ["O", "2i", 0.3232, 0.1726, 0.0744], ["O", "2i", 0.4229, 0.6364, 0.2137], ["O", "2i", 0.4544, 0.7882, 0.5865]], "relaxed_in": "r²SCAN+U+rVV10 (U = 1.7 eV on Mn)", "starting_structure": "a measured one from the Crystallography Open Database"}, "ground_state": {"method": "r²SCAN+U+rVV10", "program": "dft", "energy_above_hull_meV_per_atom": 111, "magnetic_order": "ferrimagnetic", "kind_of_order_is_decided_in_this_method": false}, "notes_on_the_results": {"notes": ["Holes, whose edge lies at the zone-boundary point k = (0.5, −0.5, 0.5): 8.90 mₑ along a, 140 at 10° from [01−1] and 280 at 30° from the normal to the ac plane, with a harmonic mean of 24.4. Their density-of-states mass, that of one band with both spins which would hold as many carriers as all their valleys do, is 14.4 mₑ. At the edge's own wavevector, the next band of its spin lies 0.17 eV lower. Among the states within 0.1 eV of the edge, that vertical distance falls to about 0.02 eV. The other spin's edge lies about 0.02 eV lower.", "The remaining notes are on the crystal's structure and ground state.", "Its volume ends 7% smaller than in the measured structure from which it began. The calculation leaves out thermal and zero-point expansion.", "The magnetic order is undecided, since the lowest states are too close to rank with confidence. Its opposed Mn moments are equal, as in an antiferromagnet, and it counts as ferrimagnetic only because no symmetry relates their sites."], "on_the_method": {"known_error": "We have no test on magnets or on bands as narrow as its electrons' and holes', whose masses depend strongly on the functional and the U, and whose real carriers often hop as small polarons."}}, "run_times": {"this_property": ["r²SCAN+U+rVV10 single point with band energies, 5 runs (58 atoms, 96 k-points, spin-polarised): from 55 s (bands at 20 k-points) to 3.0 min (bands at 320 k-points) on 16 vCPUs (AMD EPYC), summing to 10 min.", "BoltzTraP2, band interpolation and Boltzmann transport (58 atoms, 8 bands, 337 irreducible k-points): 6 s on 4 vCPUs (AMD EPYC).", "Together these used 2.7 vCPU-hours."]}}